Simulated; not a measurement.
{"formula": "CaCu3O(PO4)3", "space_group": "P2_1/m", "property": "effective masses", "method": {"name": "r²SCAN without spin–orbit coupling or phonons, as the bare bands' conductivity masses, averaged over each edge's carriers at 300 K", "program": "The DFT code and BoltzTraP2 26.3.1", "known_error": "Our tests don't cover masses that fail their checks, or that are from a gap under 0.1 eV."}, "notes": ["Carrier masses, by BoltzTraP2 on the DFT code's bands in r²SCAN without spin–orbit coupling, whose gap is 0.07 eV. They are averaged over the carriers in all of a band edge's valleys at 300 K, with one relaxation time. Below, k is in the reciprocal axes of the conventional cell. The figures in these notes are only a guide, and aren't given as values.", "Values are capped at 50 mₑ. A heavier mass is only rough, and the interpolation's noise can make it far too light.", "The remaining notes are on the crystal's structure and ground state.", "r²SCAN can choose the wrong magnetic order, or give one to a crystal that really has none."], "caution": "Some of these results are doubtful; see the notes after them.", "values": {"electron_mass_mₑ": null, "hole_mass_mₑ": null}, "structure": {"cell": {"a": 7.534, "b": 6.098, "c": 10.027, "beta": 101.3}, "sites": [["Ca", "2e", 0.345, 0.25, 0.8086], ["Cu", "2a", 0, 0, 0], ["Cu", "2e", 0.2992, 0.25, 0.2462], ["Cu", "2e", 0.7602, 0.25, 0.4281], ["P", "2e", 0.2283, 0.25, 0.491], ["P", "2e", 0.7065, 0.25, 0.1135], ["P", "2e", 0.762, 0.25, 0.7438], ["O", "2e", 0.0686, 0.25, 0.375], ["O", "2e", 0.1505, 0.25, 0.0834], ["O", "2e", 0.4037, 0.25, 0.4311], ["O", "2e", 0.5372, 0.25, 0.007], ["O", "2e", 0.636, 0.25, 0.25], ["O", "2e", 0.8477, 0.25, 0.6176], ["O", "2e", 0.9165, 0.25, 0.8739], ["O", "4f", 0.1793, 0.5413, 0.8871], ["O", "4f", 0.2368, 0.0563, 0.5935], ["O", "4f", 0.3591, 0.5522, 0.2435]], "relaxed_in": "r²SCAN", "starting_structure": "a calculated one from the Alexandria database"}, "ground_state": {"method": "r²SCAN", "program": "dft", "energy_above_hull_meV_per_atom": 105, "magnetic_order": "antiferromagnetic"}, "notes_on_the_results": {"notes": ["Electrons, whose edge lies at the zone-boundary point k = (0.5, 0, 0): 0.44 mₑ along b, 16.3 at 3° from the normal to the ab plane and 49.7 at 3° from a, with a harmonic mean of 1.27. Their density-of-states mass, with all bands and valleys, is 4.31 mₑ. At the edge's own wavevector, the next band of its spin lies 0.10 eV higher. Among the states within 0.1 eV of the edge, that vertical distance falls to zero.", "Holes, whose edge lies at the zone-boundary point k = (0.5, 0.5, 0): 1.66 mₑ along a, 3.21 along b and 150 normal to the ab plane, with a harmonic mean of 3.26. Their density-of-states mass, with all bands and valleys, is 4.98 mₑ. At the edge's own wavevector, the next band of its spin lies 0.04 eV lower. Among the states within 0.1 eV of the edge, that vertical distance falls to about 0.01 eV.", "With a gap under 0.1 eV the masses are unsure, since a slight error in the levels could close it, or change a light mass greatly.", "The remaining notes are on the crystal's structure and ground state.", "Started from a learned potential's guess instead, DFT relaxes the crystal into another form, with space group P2_1/m and 11.40 Å³ per atom, which is 13 meV per atom lower, and which the energy above the hull doesn't count.", "Against the structure on which the magnetic orders were first compared, the lowest one's relaxation shifts atoms by up to 0.07 Å.", "Without a U, the gap in r²SCAN of a compound with moments on an open d shell can be several times too narrow."]}, "run_times": {"this_property": ["r²SCAN single point with band energies, 8 runs (40 atoms, 240 k-points, spin-polarised): from 2.7 min (bands at 148 k-points) to 6.1 min (bands at 160 k-points) on 16 vCPUs, summing to 30 min.", "BoltzTraP2, band interpolation and Boltzmann transport (40 atoms, 20 bands, 584 irreducible k-points): 8 s on 4 vCPUs (Intel Xeon).", "Together these used 7.9 vCPU-hours."]}}